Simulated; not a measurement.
{"title": "the first reaction of F₂ near the C–C dimer bond of (*C)₂(*CF)CF, on diamond(100)-(2×1), with one F on each dimer atom", "sort": "an etchant's first reaction at a bond", "process": "chemical etching, by neutral molecules or atoms in a vacuum, with no ions, light or solvent", "equation": "the surface + F₂(g) → 2 F (near the surface, with no covalent bond to it), with none of the surface's bonds parted", "notation": "A star marks an atom that is bound to the rest of the solid, a dot a dangling bond, and (g) one molecule or atom in the gas.", "surface": "diamond(100)-(2×1), with one F on each dimer atom. It was made from the H-ended face, with F in place of each H.", "molecules": ["F₂, fluorine"], "method": {"slab": "The slab was cut from the bulk crystal, with 8 atomic layers and a back of H-ended dimers. The lowest 3 layers and their H are held. For this record DFT relaxed all but the 64 held atoms of the slab's 160 (C₁₂₈H₁₆F₁₆), in a periodic cell of 10.06 by 10.06 Å at 90° (1.01 nm²) that is 25 Å high.", "dft": "Plane-wave PAW DFT, with a cutoff of 570 eV (around which the plane waves fade out), a 2×2 mesh of k-points shifted from Γ by 0.5 and 0.5 of a step, Gaussian smearing of 0.01 eV and a dipole correction. Each gas is one molecule in a box, at the same cutoff. Structures were converged on r²SCAN+rVV10's own forces, to 0.03 eV/Å unless a doubt says otherwise, by our optimiser, in which a learned potential only chooses the next point. Each energy is then a single point with a search for lower electronic states, magnetic ones included. The values in HSE06-D3(BJ), rev-vdW-DF2 and RPBE are such single points on r²SCAN+rVV10's structures, and not those methods' own minima or saddles. RPBE has no dispersion term, so can put a state that dispersion binds, as it does a large adsorbed molecule, far too high.", "search": "Paths were searched with the potential PET-MAD (PET-MAD-S 1.6, learned from r²SCAN without spin), with D3(BJ) added. From 3 choices of reacting atoms it relaxed 103 poses with the bonds half made, tried to climb from 11 of them to saddles, and drove the bonds from 10 other starts, and found 12 paths, repeats included. The choices were of these sorts: end on; side on. 6 of the lowest paths were then tried in DFT. The record gives one that runs downhill from the gas if there is one, and otherwise the lowest, preferring those without side reactions. Each saddle has a negative curvature in DFT, and was followed down on both sides. A lower path, or another reaction altogether, may exist. Any barrier between the gas and the path's start wasn't searched for in DFT. Beside those counts, a second search from 29 new starts, with another learned potential, offered DFT two further paths. The path that is given came from it. Paths that begin after some other reaction were refused. That was so for 1 of the first search's tries, so another reaction may come first.", "clusters": "A value “on a cluster” is the slab's in HSE06-D3(BJ), plus the named method's less HSE06-D3(BJ)'s on C9H12F4, which is cut from each structure around the reacting atoms, with H on its 12 cut bonds. A gas is its own cluster. Those runs are the DFT code's, all-electron and scalar-relativistic, with the functionals in x2c-TZVPPall with added diffuse functions, and with no counterpoise correction. CCSD(T) is on restricted Hartree–Fock orbitals, with a frozen core and frozen natural orbitals, in x2c-TZVPPall, and MP2 adds the step to x2c-QZVPPall with diffuse functions, without extrapolating. Whatever the cluster leaves out, such as most of a molecule's binding by dispersion, stays the hybrid's.", "zero_point_terms": "They are harmonic, from the vibrations of 10 atoms at and around the reacting bonds, with all the others held.", "warnings": "The optimiser's points go through the program's interface for dynamics, which can warn of a trajectory's energy whenever the search jumps to an unrelated structure. A real change of electronic state at a given structure shows against its single point, and is then listed as a doubt."}, "known_errors": ["Where 17 saddles from the same search were set against experiments, mostly for small molecules on silicon and metals, r²SCAN+rVV10's energy from the gas was off by 0.38 eV on average (70% of their mean size), and too low in 16. Against seven measured activation energies of eliminations from silanes, halodisilanes and germanes in the gas, r²SCAN+rVV10 with zero-point terms was off by 0.18 eV on average (8%), and missed our mark on the changes between like reactions (0.28 eV off, or about 100% of their mean size). On those molecules ωB97M-V (7%) and CCSD(T) (5%) met our marks. The highest step of one atom's removal didn't predict the measured activation energies of eight whole etches of Si and SiO₂, and missed our mark. Three of those, all by halogens or their atoms, had a stage for which no path to a stable product was found, and the other five were off by 0.8 eV on average (about 80%).", "In a random 44 steps with a whole barrier, a harder search from another seed moved that by a mean 0.04 eV (3%), and lowered no highest saddle by over 0.05 eV, but in two it found only a barrier 0.3 or 0.5 eV (5 or 48%) higher. Of eight with a partial or stray path, it lowered one by 1.05 eV (75% of those barriers' mean). Of 11 with no barrier, it gave a saddle in one. ", "Energies are electronic ones, extrapolated to no smearing, with no zero-point, thermal or entropy terms and no spin–orbit coupling. They hold for this slab and coverage, and the slab's size wasn't varied for this case.", "Only this bond was searched, so the etchant may react more easily at another. "], "doubts": ["Some of these results are doubtful; see the notes after them."], "reacting_bonds": {"mechanism_searched": "A search for the cleavage of just this bond found no path from the whole etchant and surface. So this one asked only for one F–F bond's parting beside it, and the equation tells what followed.", "how_the_search_began": "side on", "bonds_to_break": ["F161–F162"], "pairs_that_the_search_drew_together": ["C113–F161", "C116–F162"], "bonds_free_to_break_or_stay": ["C113–C116"]}, "outcome": "One saddle was found on the path. The path's end is barely a minimum, and would hardly last.", "values": [{"quantity": "barrier", "definition": "The energy of the saddle less that of the path's start.", "eV": {"r²SCAN+rVV10": 1.62, "CCSD(T) on a cluster": null, "HSE06-D3(BJ)": 1.52, "rev-vdW-DF2": 2.13, "RPBE": 1.85, "ωB97M-V on a cluster": null}, "agreement": "The slab's 3 methods with dispersion span 0.61 eV, or 38% of r²SCAN+rVV10's value.", "zero_point_term_to_add_eV": {"r²SCAN+rVV10": -0.07}}, {"quantity": "saddle's energy from the gas", "definition": "The energy of the saddle less that of the reactants apart. It's negative where the saddle lies below the gas's level.", "eV": {"r²SCAN+rVV10": 1.5, "CCSD(T) on a cluster": null, "HSE06-D3(BJ)": 1.48, "rev-vdW-DF2": 2.06, "RPBE": 1.92, "ωB97M-V on a cluster": null}, "agreement": "The slab's 3 methods with dispersion agree on the sign, and span 0.58 eV, or 39% of r²SCAN+rVV10's value. RPBE, without dispersion, has the same sign as r²SCAN+rVV10.", "zero_point_term_to_add_eV": {"r²SCAN+rVV10": -0.05}}, {"quantity": "reverse barrier", "definition": "The energy of the saddle less that of the path's end.", "eV": {"r²SCAN+rVV10": 0.0, "CCSD(T) on a cluster": null, "HSE06-D3(BJ)": -0.01, "rev-vdW-DF2": 0.01, "RPBE": -0.01, "ωB97M-V on a cluster": null}, "agreement": "The slab's 3 methods with dispersion lie on both sides of zero, and span 0.02 eV.", "zero_point_term_to_add_eV": {"r²SCAN+rVV10": 0.0}}, {"quantity": "largest rise", "definition": "Each method's own largest rise from one state to a later one, between the reactants and the products, among the states that it calculated. In r²SCAN+rVV10 it's from the path's start to the saddle.", "eV": {"r²SCAN+rVV10": 1.62, "CCSD(T) on a cluster": null, "HSE06-D3(BJ)": 1.53, "rev-vdW-DF2": 2.13, "RPBE": 1.93, "ωB97M-V on a cluster": null}, "agreement": "The slab's 3 methods with dispersion span 0.60 eV, or 37% of r²SCAN+rVV10's value.", "zero_point_term_to_add_eV": {"r²SCAN+rVV10": -0.07}}, {"quantity": "adsorption energy", "definition": "The energy of the path's start less that of the reactants apart. It's negative where the gas binds, before it reacts. Only places near the reacting sites were searched.", "eV": {"r²SCAN+rVV10": -0.12, "CCSD(T) on a cluster": -0.06, "HSE06-D3(BJ)": -0.04, "rev-vdW-DF2": -0.07, "RPBE": 0.07, "ωB97M-V on a cluster": -0.06}, "agreement": "The slab's 3 methods with dispersion agree on the sign, and span 0.08 eV, or 67% of r²SCAN+rVV10's value. RPBE, without dispersion, has the opposite sign to r²SCAN+rVV10.", "zero_point_term_to_add_eV": {"r²SCAN+rVV10": 0.01}}, {"quantity": "reaction energy", "definition": "The energy of the path's end less that of the reactants apart. It's negative where the step releases energy. The product is the minimum in which this path ends, and may not be the lowest.", "eV": {"r²SCAN+rVV10": 1.5, "CCSD(T) on a cluster": null, "HSE06-D3(BJ)": 1.49, "rev-vdW-DF2": 2.05, "RPBE": 1.93, "ωB97M-V on a cluster": null}, "agreement": "The slab's 3 methods with dispersion agree on the sign, and span 0.56 eV, or 37% of r²SCAN+rVV10's value. RPBE, without dispersion, has the same sign as r²SCAN+rVV10.", "zero_point_term_to_add_eV": {"r²SCAN+rVV10": -0.05}}], "rate_constants": {"about": "log₁₀ of rates in s⁻¹ over one saddle at one site, by harmonic transition-state theory. Each takes its method's energies, and r²SCAN+rVV10's quantum vibrations of the atoms that the zero-point terms cover, with those under 50 cm⁻¹ raised to that. The spread is that of the methods with dispersion. It isn't the whole error, since tunnelling, other paths, anharmonic motion and the other atoms' entropy are left out. None is given where a barrier is too low for the theory, or from a molecule that the method binds by under 3kT. They haven't been checked against measurements, and aren't rates of growth or etching.", "tables": [{"of": "From the gas over the saddle. It's for a free site and an ideal gas at 1 Torr, and holds while adsorbed molecules mostly desorb again. None is given where they would mostly fill the site.", "rates": [{"celsius": 25, "log10_per_second": {"r²SCAN+rVV10": -20.8, "HSE06-D3(BJ)": -20.5, "rev-vdW-DF2": -30.2, "RPBE": -27.9}, "spread_in_decades": 9.7}, {"celsius": 250, "log10_per_second": {"r²SCAN+rVV10": -9.8, "HSE06-D3(BJ)": -9.6, "rev-vdW-DF2": -15.2, "RPBE": -13.8}, "spread_in_decades": 5.6}, {"celsius": 600, "log10_per_second": {"r²SCAN+rVV10": -3.7, "HSE06-D3(BJ)": -3.6, "rev-vdW-DF2": -7.0, "RPBE": -6.2}, "spread_in_decades": 3.4}]}, {"of": "From the path's start over the saddle. The molecule can desorb instead, so this doesn't rank gases by how readily they react.", "rates": [{"celsius": 25, "log10_per_second": {"r²SCAN+rVV10": -13.7, "HSE06-D3(BJ)": null, "rev-vdW-DF2": null, "RPBE": null}}]}]}, "notes": ["CCSD(T) on a cluster gave no energy for the saddle and the path's end. A closed shell or a doublet on the cluster can't stand for the slab's spin.", "ωB97M-V on a cluster gave no energy for the saddle and the path's end. A closed shell or a doublet on the cluster can't stand for the slab's spin."], "states": {"about": "All of these are r²SCAN+rVV10's, unless a key names another method. An atom's number is its place in the cell, and a bonded neighbour is any atom within about 1.3 times the sum of the covalent radii, which at a saddle can be a mere contact. Energies count from the surface before the step, with any arriving gas far away. An imaginary wavenumber is from DFT's curvature along a direction that the optimiser's model gave, so its size is a lower limit. Atoms' moments are Hirshfeld's. A slab's gap and edges are those of the whole thin slab at its k-points, surface states and underside included, so they aren't the material's own. Those points omit Γ, so they can overstate even the slab's gap, and serve only to compare states. Where a molecule has no bound empty level, its LUMO is a state of its box. The dipole is the whole cell's, and is positive where its positive end is on top.", "in_order": [{"state": "the surface before the step", "is": "a minimum", "lengths_Å": {"C113–C116": 1.62}, "bonded_neighbours_Å": {"C113": "F145 1.35, C102 1.54, C98 1.54, C116 1.62", "C116": "F148 1.35, C101 1.54, C97 1.54, C113 1.62"}, "bader_charges_e": {"C113": 0.66, "C116": 0.65}, "gap_eV": {"r²SCAN+rVV10": 4.16, "HSE06-D3(BJ)": 4.56}, "band_edges_from_the_vacuum_eV": {"r²SCAN+rVV10": {"highest_filled": -8.59, "lowest_empty": -4.43}, "HSE06-D3(BJ)": {"highest_filled": -9.35, "lowest_empty": -4.79}}, "dipole_e_Å": -2.33}, {"state": "the arriving gas", "is": "a molecule of F₂", "lengths_Å": {"F161–F162": 1.4}, "bonded_neighbours_Å": {"F161": "F162 1.40", "F162": "F161 1.40"}, "bader_charges_e": {"F161": 0.0, "F162": 0.0}, "homo_lumo_gap_eV": {"r²SCAN+rVV10": 4.73, "HSE06-D3(BJ)": 7.19}}, {"state": "the path's start", "is": "a minimum", "energy_eV": -0.12, "lengths_Å": {"F161–F162": 1.4, "C113–F161": 3.88, "C116–F162": 3.98, "C113–C116": 1.62}, "bonded_neighbours_Å": {"C113": "F145 1.35, C98 1.54, C102 1.54, C116 1.62", "C116": "F148 1.35, C97 1.54, C101 1.54, C113 1.62", "F161": "F162 1.40", "F162": "F161 1.40"}, "bader_charges_e": {"C113": 0.66, "C116": 0.65, "F161": 0.0, "F162": 0.0, "sum over the atoms from the gas": 0.0}, "gap_eV": {"r²SCAN+rVV10": 3.4, "HSE06-D3(BJ)": 4.56}, "dipole_e_Å": -2.33}, {"state": "the saddle", "is": "a saddle", "energy_eV": 1.5, "lengths_Å": {"F161–F162": 3.2, "C113–F161": 4.31, "C116–F162": 3.63, "C113–C116": 1.62}, "imaginary_wavenumber_per_cm": 22, "bonded_neighbours_Å": {"C113": "F145 1.35, C98 1.54, C102 1.54, C116 1.62", "C116": "F148 1.35, C97 1.54, C101 1.54, C113 1.62", "F161": "none", "F162": "none"}, "bader_charges_e": {"C113": 0.65, "C116": 0.65, "F161": -0.03, "F162": -0.03, "sum over the atoms from the gas": -0.06}, "moments_muB": {"cell": 2.0, "F161": 0.96, "F162": 0.96}, "gap_eV": {"r²SCAN+rVV10": 0.87, "HSE06-D3(BJ)": 2.48}, "dipole_e_Å": -2.43}, {"state": "the path's end", "is": "a minimum", "energy_eV": 1.5, "lengths_Å": {"F161–F162": 3.85, "C113–F161": 4.74, "C116–F162": 3.56, "C113–C116": 1.62}, "bonded_neighbours_Å": {"C113": "F145 1.35, C102 1.54, C98 1.54, C116 1.62", "C116": "F148 1.35, C97 1.54, C101 1.54, C113 1.62", "F161": "none", "F162": "none"}, "bader_charges_e": {"C113": 0.65, "C116": 0.65, "F161": -0.03, "F162": -0.03, "sum over the atoms from the gas": -0.06}, "moments_muB": {"cell": 2.0, "F161": 0.96, "F162": 0.96}, "gap_eV": {"r²SCAN+rVV10": 0.89, "HSE06-D3(BJ)": 2.49}, "dipole_e_Å": -2.43}]}, "structures": {"about": "Positions in Å of the reacting groups and the atoms that hold them, with the vacuum along +z. The minima and saddles are r²SCAN+rVV10's. The slab is periodic in its plane, so two bonded atoms may be printed a cell apart.", "the path's start": "C97 6.29 6.39 12.29; C98 6.29 8.75 12.31; C101 8.80 6.39 12.29; C102 8.80 8.75 12.31; C113 7.55 8.37 13.12; C116 7.55 6.75 13.10; F145 7.55 8.81 14.39; F148 7.55 6.28 14.36; F161 8.72 7.53 16.71; F162 7.36 7.45 17.01", "the saddle": "C97 6.29 6.39 12.29; C98 6.29 8.75 12.31; C101 8.80 6.39 12.29; C102 8.80 8.75 12.31; C113 7.55 8.37 13.12; C116 7.55 6.75 13.10; F145 7.55 8.81 14.39; F148 7.55 6.28 14.36; F161 10.01 7.62 16.57; F162 6.82 7.57 16.55", "the path's end": "C97 6.29 6.39 12.29; C98 6.29 8.75 12.31; C101 8.80 6.39 12.29; C102 8.80 8.75 12.31; C113 7.55 8.37 13.11; C116 7.55 6.75 13.09; F145 7.55 8.81 14.39; F148 7.55 6.28 14.36; F161 10.74 7.52 16.51; F162 6.88 7.51 16.51"}, "notes_on_the_results": {"doubts": ["The total spin changes between the path's start and the saddle. The crossing between the spin states wasn't calculated, and may lie higher or slow the step.", "At the saddle none of the step's own bonds is clearly forming or breaking: each is either well beyond a bond's length or little changed by the unstable mode, in which F161 moves most. So it's either a very loose saddle or that of another motion on the way, such as a group's turning. Values that rest on it are this path's, and a better path may lie lower."]}, "run_times": ["r²SCAN+rVV10 relaxation, with the learned potential PET-MAD choosing the steps, 8 runs (160 to 162 atoms): 65 to 225 s each on 16 vCPUs (AMD EPYC, AMD EPYC 9755, Intel Xeon).", "r²SCAN+rVV10 single point, with a search for lower electronic states, 14 runs (160 to 162 atoms): 173 to 1,451 s each on 16 vCPUs (AMD EPYC, AMD EPYC 9755, Intel Xeon, Intel Xeon 6975P-C).", "search for the step's paths with the learned potential PET-MAD and D3(BJ), 2 runs (162 atoms): 2,232 to 4,111 s each on 16 vCPUs (AMD EPYC, Intel Xeon).", "starts for a second search with the learned potential PET-MAD and D3(BJ), 2 runs (162 atoms): 181 to 302 s each on 8 vCPUs (AMD EPYC, Intel Xeon).", "searches for saddles and their ends with a learned potential, and not DFT, 2 runs (162 atoms): 115 to 169 s each on one shared H100.", "single points on a second search's paths with the learned potential PET-MAD and D3(BJ), 2 runs (162 atoms): 50 to 54 s each on 4 vCPUs (Intel Xeon).", "r²SCAN+rVV10 relaxation of a molecule in the DFT code, with the learned potential PET-MAD choosing the steps (2 atoms): 16 s on 8 vCPUs (AMD EPYC).", "r²SCAN+rVV10 single point of a molecule in the DFT code, with a search for lower electronic states (2 atoms): 18 s on 8 vCPUs (AMD EPYC).", "r²SCAN+rVV10 search for saddles and their ends in the DFT code, with the learned potential PET-MAD choosing the steps, 3 runs (162 atoms): 1,891 to 50,179 s each on 16 vCPUs (AMD EPYC, AMD EPYC 9755).", "search for the lowest product with the learned potential PET-MAD and D3(BJ) (162 atoms): 567 s on 16 vCPUs (AMD EPYC).", "rev-vdW-DF2 single point of a molecule in the DFT code, with a search for lower electronic states (2 atoms): 8 s on 8 vCPUs (AMD EPYC).", "RPBE single point of a molecule in the DFT code, with a search for lower electronic states (2 atoms): 5 s on 8 vCPUs (AMD EPYC).", "HSE06-D3(BJ) single point of a molecule in the DFT code, with a search for lower electronic states (2 atoms): 14 s on 8 vCPUs (AMD EPYC).", "ωB97M-V single point of a molecule in the DFT code, with a search for lower electronic states (2 atoms): 33 s on 8 vCPUs (AMD EPYC).", "rev-vdW-DF2 single point, with a search for lower electronic states, 3 runs (160 to 162 atoms): 97 to 203 s each on 16 vCPUs (Intel Xeon, Intel Xeon 6975P-C).", "RPBE single point, with a search for lower electronic states, 3 runs (160 to 162 atoms): 107 to 124 s each on 16 vCPUs (AMD EPYC 9755, Intel Xeon, Intel Xeon 6975P-C).", "HSE06-D3(BJ) single point, with a search for lower electronic states, 3 runs (160 to 162 atoms): 21 to 22 s each on one H100.", "ωB97M-V single point, with a search for lower electronic states, 3 runs (160 to 162 atoms): 55 to 62 s each on one H100.", "r²SCAN+rVV10 force constants by finite differences in the DFT code, 6 runs (160 to 162 atoms): 759 to 4,862 s each on 16 vCPUs (AMD EPYC, AMD EPYC 9755, Intel Xeon, Intel Xeon 6975P-C).", "r²SCAN+rVV10 force constants by finite differences in the DFT code (2 atoms): 20 s on 8 vCPUs (AMD EPYC).", "rev-vdW-DF2 single points on 3 structures in the DFT code, with a search for lower electronic states (162 atoms): 1,255 s on 16 vCPUs (AMD EPYC 9755).", "RPBE single points on 3 structures in the DFT code, with a search for lower electronic states (162 atoms): 1,501 s on 16 vCPUs (AMD EPYC 9755).", "HSE06-D3(BJ) single points on 3 structures in the DFT code, with a search for lower electronic states (162 atoms): 113 s on one H100.", "single points of a molecule or a capped cluster in HSE06-D3(BJ), ωB97M-V, r²SCAN+rVV10, in a triple-zeta basis, in the DFT code, 3 runs (2 to 25 atoms): 4 to 45 s each on 8 vCPUs (AMD EPYC, AMD EPYC 9755).", "CCSD(T) of a molecule or a capped cluster in a triple-zeta basis, with MP2 in a quadruple-zeta one, in the DFT code, 2 runs (23 to 25 atoms): 157 to 237 s each on 32 vCPUs (AMD EPYC 9755).", "CCSD(T) of a molecule or a capped cluster in a triple-zeta basis, with MP2 in a quadruple-zeta one, in the DFT code (2 atoms): 6 s on 8 vCPUs (AMD EPYC).", "search for open lines to the bond with the learned potential PET-MAD and D3(BJ) (162 atoms): 1,624 s on 16 vCPUs (AMD EPYC 9755).", "search for an intact product with the learned potential PET-MAD and D3(BJ) (162 atoms): 869 s on 16 vCPUs (AMD EPYC 9755)."]}